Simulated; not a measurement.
{"formula": "FeGa5", "space_group": "I4/mcm", "property": "surface energy and work function", "of": {"face": "(1 1 0)", "termination": "half a plane of Ga, with Ga at 1.36 Å beneath it as cut"}, "method": {"name": "r²SCAN on a slab", "program": "dft", "known_error": "In our r²SCAN tests on four faces of Fe and Ni, work functions were 0.25 to 1.0 eV too low, and Fe's mean surface energy matched measurement; other magnets' are untested."}, "notes": ["The slab was started in the crystal's magnetic order, and no other was tried at the face.", "The surface stress is rough: in our test on one face of a metal, it went from 0.8 to 1.9 N/m with the mesh and the thickness.", "The moments are sizes, for each element's outermost atoms, however deep those lie. Each is within a sphere whose radius is about 0.4 of its atom's shortest bond, so a change in that bond at the face changes the value by that alone.", "The cut leaves half of one plane on each side, and a face that ends in a whole plane can have very different values.", "The cut breaks 32.7 Ga–Ga (2.65 to 2.78 Å) and 9.3 Fe–Ga (2.60 Å) bonds per nm², for the two new faces together.", "The slab is bare and stoichiometric. A learned potential (PET-OMat) chose its cut and starting positions, from which r²SCAN relaxed it. A reconstruction may have been missed, and no other thickness was tried.", "The remaining notes are on the crystal's structure and ground state.", "r²SCAN puts the magnetic metals Cr, Fe and Co too low in energy beside many of their compounds, so one that has been made can seem unstable, most of all where that element is among its competing phases.", "r²SCAN can give a metal moments that are too large, or that the real one lacks, and can choose the wrong order."], "caution": "Some of these results are doubtful; see the notes after them.", "structure": {"cell": {"a": 6.342, "c": 9.541}, "sites": [["Fe", "4a", 0, 0, 0.25], ["Ga", "4c", 0, 0, 0], ["Ga", "16l", 0.1523, 0.6523, 0.1458]], "relaxed_in": "r²SCAN", "starting_structure": "a guess, made by putting other elements into another crystal's structure, and relaxing or resizing it with learned potentials", "slab": {"atoms": 36, "thickness_A": 13.5, "surface_cell": {"a": 6.55, "b": 6.55, "gamma": 93.5}}}, "values": {"surface_energy_J_per_m2": 0.84, "work_function_eV": 4.39, "tensile_surface_stress_averaged_over_directions_N_per_m": 0.5, "outer_atoms_move_out_from_slab_middle_A": {"Ga": {"least": -0.27, "greatest": -0.02}}, "moment_within_spheres_of_topmost_atoms_μB": {"Fe": 2.05}, "their_moment_within_spheres_in_the_crystal_μB": {"Fe": 1.78}}, "ground_state": {"method": "r²SCAN", "program": "dft", "energy_above_hull_meV_per_atom": 57, "magnetic_order": "ferromagnetic"}, "notes_on_the_results": {"notes": ["Relaxing forms new Ga–Ga bonds of 2.49 Å in place of severed ones.", "It moves Ga atoms by up to 1.5 Å, so the values are of a face that has rearranged, and may no longer end as it was cut.", "Another cut of this face gives 0.84 J/m², as the mean of its two sides."]}, "run_times": {"this_property": ["The learned potential PET-OMat, first guess at the structure, which DFT may not use (12 atoms): 6 s on 4 vCPUs (AMD EPYC).", "The learned potential PET-OMat, screening and relaxations of candidate slabs, 3 runs (at most 96 atoms): from 85 s (1 face) to 6.4 min (12 faces) on 16 vCPUs, summing to 9.5 min.", "r²SCAN relaxation in a fixed cell, 6 runs (spin-polarised, cell with vacuum): from 80 s (24 atoms, 36 k-points, 6 steps) to 18 min (72 atoms, 18 k-points, 15 steps) on 16 vCPUs, summing to 40 min.", "r²SCAN single point, 11 runs (spin-polarised): from 64 s (36 atoms, 81 k-points, cell with vacuum) to 9.2 min (72 atoms, 45 k-points, cell with vacuum) on 16 vCPUs, summing to 42 min.", "Together these used 24 vCPU-hours.", "These runs were for 6 cuts of its faces together."]}}